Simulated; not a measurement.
{"formula": "V4Mo3Cr2", "space_group": "C2/m", "property": "Bader charges", "method": {"name": "r²SCAN, with Bader's analysis of the density", "program": "our DFT code", "known_error": "In our tests on over 100 crystals, our DFT code's and VASP's mean charges of an element differed by 0.01 e in the median, and by about 0.3 e at most, in perchlorates, where our DFT code's match a calculation with all the electrons."}, "notes": ["Sites are numbered by element in the order of the structure's list, and are given only where an element's atoms differ by 0.05 e or more.", "A Bader charge is not an oxidation state: in a salt it's usually smaller, and in an alloy it also counts how the atoms share the space.", "Our own script averages the atoms' charges, and gives any maximum of the density on a bond between two like atoms of a non-metal or metalloid to those atoms.", "Electrons between the atoms, as in an electride, count as an atom's unless the density has a maximum there.", "The remaining notes are on the crystal's structure and ground state.", "r²SCAN puts the magnetic metals Cr, Fe and Co too low in energy beside many of their compounds, so one that has been made can seem unstable, most of all where that element is among its competing phases."], "structure": {"cell": {"a": 9.021, "b": 4.231, "c": 6.537, "beta": 102.14}, "sites": [["V", "4i", 0.1146, 0, 0.6669], ["V", "4i", 0.3326, 0, 0.0056], ["Mo", "2a", 0, 0, 0], ["Mo", "4i", 0.4391, 0, 0.662], ["Cr", "4i", 0.2227, 0, 0.3331]], "relaxed_in": "r²SCAN", "starting_structure": "a calculated one from the Alexandria database"}, "values": {"mean_charges_e": {"V": 0.53, "Mo": -0.6, "Cr": -0.16}, "charges_of_unlike_sites_e": {"V1": 0.57, "V2": 0.49, "Mo1": -0.68, "Mo2": -0.56}, "mean_basin_volumes_Å3": {"V": 11.2, "Mo": 17.2, "Cr": 12.8}}, "ground_state": {"method": "r²SCAN", "program": "our DFT code", "energy_above_hull_meV_per_atom": 75, "magnetic_order": "none"}, "run_times": {"this_property": ["Our DFT code, r²SCAN single point with Bader charges (9 atoms, 784 k-points): 20 s on 16 vCPUs (AMD EPYC)."]}}